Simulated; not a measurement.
{"formula": "Co2ZnGe2", "space_group": "Pmmn", "property": "relaxed structure and formation energy", "method": {"name": "r²SCAN", "program": "dft", "known_error": "On magnetic metals in our tests, it missed measured formation enthalpies by 0.08 eV per atom and volumes by 2% on average. Its competing phases and elements may have used any of our builds. Put on one zero, their energies agreed within 0.13 meV per atom in nine of ten, but about one magnetic run in fifty ended in another state."}, "notes": ["A learned potential took the relaxation's first steps, and DFT finished it. No distortion of lower symmetry was looked for, except any that an order of spins or orbitals brings, so the crystal may be unstable against one.", "The hull is built from a list of measured and predicted phases of these elements, in the same method. Most of those were relaxed by a learned potential and then loosely by DFT, which in a few left the potential's cell as it was.", "In our tests the cohesive energies of 22 transition metals missed by 0.4 eV per atom on average, and a compound carries its elements' errors in proportion.", "The states at the Fermi level are averaged over about 0.1 eV.", "A label such as Co1 counts that element's sites, in the structure's order.", "The formation energy is relative to ferromagnetic fcc Co (lower in r²SCAN than its usual form), hcp Zn and diamond Ge.", "Our list of phases has no other structure of this formula, so none was compared.", "r²SCAN puts the magnetic metals Cr, Fe and Co too low in energy beside many of their compounds, so one that has been made can seem unstable, most of all where that element is among its competing phases. In our tests, the formation energies of CoSb, Co₂P, Zr₂Co, HfCo₂, FeGe, FeSi and Cr₃Si lay about 0.1 to 0.2 eV per atom above measured ones, but those of Pt's alloys with Cr or Fe (CrPt₃, FePt, FePt₃ and Fe₃Pt) lay about as far below.", "r²SCAN can give a metal moments that are too large, or that the real one lacks, and can choose the wrong order."], "caution": "Some of these results are doubtful; see the notes after them.", "structure": {"origin_choice": 2, "cell": {"a": 3.853, "b": 4.022, "c": 8.604}, "sites": [["Co", "2a", 0.25, 0.25, 0.0148], ["Co", "2a", 0.25, 0.25, 0.34], ["Zn", "2b", 0.25, 0.75, 0.1799], ["Ge", "2b", 0.25, 0.75, 0.4901], ["Ge", "2b", 0.25, 0.75, 0.8318]], "relaxed_in": "r²SCAN", "before_relaxation": {"source": "a calculated one from the Alexandria database", "space_group": "Pmmn", "origin_choice": 2, "cell": {"a": 3.863, "b": 4.059, "c": 8.764}, "sites": [["Co", "2a", 0.25, 0.25, 0.0151], ["Co", "2a", 0.25, 0.25, 0.3405], ["Zn", "2b", 0.25, 0.75, 0.1805], ["Ge", "2b", 0.25, 0.75, 0.4897], ["Ge", "2b", 0.25, 0.75, 0.8319]]}}, "values": {"formation_energy_eV_per_atom": -0.022, "energy_above_hull_meV_per_atom": 69, "cohesive_energy_eV_per_atom": 3.76, "band_gap_eV": 0.0, "states_at_fermi_level_per_eV_per_atom": 0.49, "unenhanced_sommerfeld_coefficient_mJ_per_K2_per_mol_of_atoms": 1.14, "density_g_per_cm3": 8.18, "volume_Å3_per_atom": 13.33, "magnetic_order": "antiferromagnetic", "kind_of_order_is_decided_in_this_method": true, "net_moment_μB_per_formula_unit": 0.0, "dimensions_of_bonding": 3, "is_polar": false, "nearest_neighbours_Å": {"Co–Ge": 2.34, "Co–Zn": 2.44}, "neighbours": {"Co1": "4 Ge (2 at 2.34 and 2 at 2.55 Å), 4 Zn (2 at 2.46 and 2 at 2.55 Å) and 5 Co at 2.80 Å", "Co2": "6 Ge (2 at 2.39, 2 at 2.42 and 2 at 2.43 Å), 2 Zn at 2.44 Å and 1 Co at 2.80 Å", "Zn": "6 Co (2 at 2.44, 2 at 2.46 and 2 at 2.55 Å) and 5 Ge (1 at 2.67 and 4 at 2.79 Å)", "Ge1": "4 Co (2 at 2.39 and 2 at 2.42 Å), 1 Zn at 2.67 Å and 4 Ge at 2.79 Å", "Ge2": "6 Co (2 at 2.34, 2 at 2.43 and 2 at 2.55 Å) and 4 Zn at 2.79 Å"}, "shortest_distances_of_other_pairs_Å": {"Zn–Zn": 3.85}, "lowest_mixture_of_other_formulas": [{"formula": "CoGe", "space_group": "Pnma", "share_of_atoms": 0.727, "formation_energy_eV_per_atom": -0.104, "structure_is_by_analogy": true}, {"formula": "Co2Zn11", "space_group": "I-43m", "share_of_atoms": 0.236, "formation_energy_eV_per_atom": -0.065, "structure_is_from": "the Materials Project"}, {"formula": "Ge", "share_of_atoms": 0.036}], "energy_above_that_mixture_meV_per_atom": 69}, "notes_on_the_results": {"notes": ["In its magnetic order, a distortion strains the crystal by up to 0.7%, which is averaged out in the structure that is given."]}, "run_times": {"relaxation_and_ground_state": ["The learned potential PET-OMat, first guess at the structure, which DFT may not use (10 atoms): 8 s on 4 vCPUs (AMD EPYC).", "r²SCAN single point, 8 runs (10 atoms): from 13 s (252 k-points, light settings) to 30 s (294 k-points, spin-polarised, light settings) on 4 vCPUs (Intel Xeon), summing to 3.1 min.", "r²SCAN single point, 11 runs (spin-polarised): from 11 s (20 atoms, 147 k-points, light settings) to 1.7 min (20 atoms, 120 k-points, light settings) on 16 vCPUs, summing to 5.8 min.", "r²SCAN relaxation, 2 runs (spin-polarised): 19 s (10 atoms, 294 k-points, 6 steps) and 39 s (20 atoms, 147 k-points, 5 steps) on 16 vCPUs (Intel Xeon).", "r²SCAN single point (10 atoms, 252 k-points, spin-polarised, light settings): 3.9 min on 4 vCPUs (Intel Xeon).", "r²SCAN single point (20 atoms, 120 k-points, spin-polarised, light settings): 46 s on 16 vCPUs (Intel Xeon).", "r²SCAN single point with band energies (20 atoms, 324 k-points, bands at 244 k-points, spin-polarised): 90 s on 16 vCPUs (Intel Xeon).", "Together these used 2.9 vCPU-hours."]}}